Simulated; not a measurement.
{"formula": "ScFeGe3", "space_group": "Pbcm", "property": "orbital make-up of the electronic states", "method": {"name": "r²SCAN, with Löwdin's projections of the states", "program": "our DFT code", "known_error": "In our tests on 61 crystals, our DFT code and VASP agreed within 0.05 eV on a centre and 1 point on a share nine times in ten, but another choice of orbitals often changes a share by 10 to 60% of itself, and typically moves a centre by 0.1 eV, or by 0.3 for an early metal's d and 0.7 for a metal's p."}, "notes": ["Our DFT code projects the states on free atoms' orbitals, made orthogonal by Löwdin's method, and our own script averages over energy, so counts and shares are approximate.", "A shell's centre is the mean energy of the middle 80% of its filled states, over all its element's atoms, and its marks are the means around their 10% and 90% points. Its count includes its share of the bonds, so a formally empty shell has one too.", "Energies are from the Fermi level, and states are counted down to −12 eV, or −17 for Sc 3d, Ge 4s and Ge 4p. A shell may have gaps between its marks, so its centre is a mean and needn't be a level. Weight in a distant band can pull a mark far out, and the centre too.", "Densities of states are of both spins, and are converged to about 5%, except beside narrow peaks and in dips. Those at the Fermi level are averaged over about 0.1 eV, so beside a steep edge they take in its tail.", "The rest of the states lies in shells that aren't named, such as most elements' outer s, or in no orbital, as between the atoms. Most metals' empty p shells aren't projected on, so their neighbours' counts and shares take in part of that weight.", "The d shell of Sc is wide enough to take in part of the neighbours' states, so its weight in the filled states and at the Fermi level can be too high.", "The remaining notes are on the crystal's structure and ground state.", "r²SCAN puts the magnetic metals Cr, Fe and Co too low in energy beside many of their compounds, so one that has been made can seem unstable, most of all where that element is among its competing phases.", "A non-collinear magnetic order, of which none was calculated, may be lower.", "r²SCAN can give a metal moments that are too large, or that the real one lacks, and can choose the wrong order."], "caution": "The crystal's structure or ground state is in some doubt; see the notes after the results.", "structure": {"cell": {"a": 11.65, "b": 5.398, "c": 5.338}, "sites": [["Sc", "4d", 0.1893, 0.0067, 0.25], ["Fe", "4c", 0.4037, 0.25, 0], ["Ge", "4c", 0.9998, 0.25, 0], ["Ge", "4d", 0.2727, 0.5106, 0.25], ["Ge", "4d", 0.4254, 0.8659, 0.25]], "relaxed_in": "r²SCAN", "starting_structure": "a calculated one from the Alexandria database"}, "values": {"filled_shells": {"Sc 3d": {"electrons_per_atom": 1.9, "centre_eV": -1.84, "lower_mark_eV": -6.8, "upper_mark_eV": -0.2}, "Fe 3d": {"electrons_per_atom": 6.8, "centre_eV": -2.61, "lower_mark_eV": -4.5, "upper_mark_eV": -0.6}, "Ge 4s": {"electrons_per_atom": 1.5, "centre_eV": -8.37, "lower_mark_eV": -11.2, "upper_mark_eV": -3.4}, "Ge 4p": {"electrons_per_atom": 2.8, "centre_eV": -3.07, "lower_mark_eV": -7.8, "upper_mark_eV": -0.7}}, "states_at_the_fermi_level_per_eV_per_atom": 0.45, "mean_states_per_eV_per_atom_in_ranges_from_the_fermi_level": {"−1.5 to 0 eV": 0.69, "−0.3 to 0 eV": 0.61, "0 to 0.3 eV": 0.41, "0 to 1.5 eV": 0.5}, "shares_at_the_fermi_level_percent": {"Ge 4p": 34, "Fe 3d": 31, "Sc 3d": 28, "Ge 4s": 4, "the rest": 4}, "states_at_the_fermi_level_per_eV_per_atom_of_its_element": {"Sc 3d": 0.62, "Fe 3d": 0.69, "Ge 4s": 0.027, "Ge 4p": 0.26}}, "ground_state": {"method": "r²SCAN", "program": "our DFT code", "energy_above_hull_meV_per_atom": 121, "magnetic_order": "antiferromagnetic"}, "notes_on_the_results": {"notes": ["Within 1.5 eV of the Fermi level the density of states, per eV and atom and averaged over about 0.1 eV, is highest (0.76) at −0.85 eV. Within 1.5 eV of the Fermi level it is lowest (0.39) at +0.35 eV.", "The remaining notes are on the crystal's structure and ground state.", "In its magnetic order, a distortion strains the crystal by up to 0.3% and shifts atoms by up to 0.05 Å, which is averaged out in the structure that is given."]}, "run_times": {"this_property": ["Our DFT code, r²SCAN single point with density of states (40 atoms, 84 k-points, 432-point k-mesh for the density of states, spin-polarised): 3.5 min on 16 vCPUs (AMD EPYC)."]}}